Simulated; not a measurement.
{"formula": "CuSi2P3", "space_group": "Imm2", "property": "band gap", "method": {"name": "HSE06, without phonons or spin–orbit coupling, but for the values that name the coupling", "program": "dft", "known_error": "In our tests on 80 compounds of Cu or Ag, HSE06 missed the measured gap by 0.35 eV on average, and was usually too narrow."}, "notes": ["HSE06's band edges were sought on its k-mesh, at points where the ground state's bands lie at or near their edges, and where its own levels pointed to a narrower gap. So a place that symmetry doesn't fix is usually taken from those bands, and is only rough.", "The change that spin–orbit coupling makes to the gap is from HSE06 made self-consistent with it.", "Coordinates of k are in the reciprocal axes of the conventional cell."], "caution": "Some of these results are doubtful; see the notes after them.", "structure": {"cell": {"a": 3.682, "b": 11.034, "c": 5.274}, "sites": [["Cu", "2a", 0, 0, 0], ["Si", "4d", 0, 0.3367, 0.0096], ["P", "2b", 0, 0.5, 0.2521], ["P", "4d", 0, 0.1664, 0.2505]], "relaxed_in": "r²SCAN", "starting_structure": "a calculated one from the Alexandria database"}, "values": {"band_gap_eV": 0.27, "gap_type": "direct", "valence_top_at": "near zone-boundary point k = (0, 1, 0)", "conduction_bottom_at": "near zone-boundary point k = (0, 1, 0)", "least_direct_gap_eV": 0.27, "band_gap_with_spin_orbit_eV": 0.27, "least_direct_gap_with_spin_orbit_eV": 0.27}, "ground_state": {"method": "r²SCAN", "program": "dft", "energy_above_hull_meV_per_atom": 5, "band_gap_eV": 0.0, "magnetic_order": "none"}, "notes_on_the_results": {"notes": ["In so narrow a gap the coupling may have inverted the bands, which this calculation doesn't check.", "The remaining notes are on the crystal's structure and ground state.", "The crystal lies 5 meV per atom above another structure of this formula, one from Alexandria in space group Cc.", "The ground state's bands, in r²SCAN, touch or overlap only slightly, and that functional can close a real gap."]}, "run_times": {"this_property": ["HSE06 single point with band energies, 6 runs (6 atoms, 135 k-points): from 26 s (bands at 4 k-points) to 75 s (bands at 10 k-points) on 16 vCPUs, summing to 4.7 min.", "r²SCAN+SOC single point with band energies (6 atoms, 243 k-points, with a search for the band edges): 33 s on 16 vCPUs (AMD EPYC).", "HSE06+SOC single point with band energies, 4 runs (6 atoms, 135 k-points): from 1.9 min (bands at 3 k-points) to 3.7 min (bands at 10 k-points) on 16 vCPUs (AMD EPYC), summing to 12 min.", "Together these used 4.7 vCPU-hours."]}}